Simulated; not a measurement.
{"formula": "LiCu2TaSe4", "space_group": "P-42m", "property": "band gap", "method": {"name": "HSE06, without phonons or spin–orbit coupling, but for the values that name the coupling", "program": "dft", "known_error": "In our tests on nine compounds of Cu with an early transition metal, HSE06 was usually too wide, by 0.3 eV on average, and in two such oxides of Ag it was within 0.25."}, "notes": ["The change that spin–orbit coupling makes to the gap is from HSE06 made self-consistent with it."], "structure": {"cell": {"a": 5.605, "c": 6.143}, "sites": [["Li", "1a", 0, 0, 0], ["Cu", "2f", 0.5, 0, 0.5], ["Ta", "1c", 0, 0, 0.5], ["Se", "4n", 0.2495, 0.2495, 0.2697]], "relaxed_in": "r²SCAN+rVV10", "starting_structure": "a calculated one, made by putting other elements into a structure from the Materials Project or the Crystallography Open Database and relaxing it with the learned potential PET-OMat"}, "values": {"band_gap_eV": 2.36, "gap_type": "indirect", "valence_top_at": "A", "conduction_bottom_at": "X", "least_direct_gap_eV": 2.81, "least_direct_gap_at": "M", "band_gap_with_spin_orbit_eV": 2.34, "least_direct_gap_with_spin_orbit_eV": 2.81}, "ground_state": {"method": "r²SCAN+rVV10", "program": "dft", "energy_above_hull_meV_per_atom": 20, "band_gap_eV": 1.66, "band_gap_with_spin_orbit_eV": 1.65, "magnetic_order": "none"}, "run_times": {"this_property": ["HSE06 single point with band energies, 2 runs (8 atoms): 20 s (3×3×3 k-mesh, bands at 3 k-points) and 29 s (54 k-points, bands at 5 k-points) on 16 vCPUs (Intel Xeon).", "HSE06+SOC single point with band energies (8 atoms, 3×3×3 k-mesh, bands at 3 k-points): 2.6 min on 16 vCPUs (Intel Xeon).", "Together these used 55 vCPU-minutes."]}}